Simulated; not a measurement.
{"formula": "Sr2MgMoO6", "space_group": "I4/m", "property": "point defect", "of": {"defect": "Mo vacancy"}, "method": {"name": "HSE06 supercell at one k-point, with the atoms held where r²SCAN left them after a search in PBEsol, and corrected for its size", "program": "VASP 6.6.1, with our DFT code for the band gap and the permittivities, and pydefect 0.10.1 for the correction"}, "notes": ["Charges from +4 to −6 were calculated, in a supercell of 60 atoms whose images lie 9.6 Å apart. There, at one mean-value k-point, away from Γ, VASP relaxed 92 defect structures with PBEsol, and then, with r²SCAN, the best at each charge that the defect held. A relaxation stops, often at its first step in the second functional, once it is predicted to gain under 4 meV more in the first or 8 meV in the second, and that gain is counted. One that runs out of steps may have up to 50 meV left. The size correction (after Kumagai and Oba) uses a static permittivity of 21 to 25 by axis.", "Only the nearest neighbours are listed, so longer bonds may be left out.", "The remaining notes are on the crystal's structure and ground state.", "A measured crystal that otherwise matches it is reported with a distortion to a lower symmetry, which the calculated one lacks.", "The gap in r²SCAN is typically 20 to 30% too narrow, by our tests."], "caution": "Some of these results are doubtful; see the notes after them.", "values": {"host_band_gap_eV": 3.54, "stable_charges": null, "transition_levels": [{"charges": "+4/+3", "above_valence_band_eV": null, "below_conduction_band_eV": null}, {"charges": "+3/+2", "above_valence_band_eV": 1.17, "below_conduction_band_eV": 2.37}, {"charges": "+2/-2", "above_valence_band_eV": null, "below_conduction_band_eV": null}, {"charges": "-2/-6", "above_valence_band_eV": null, "below_conduction_band_eV": null}]}, "structure": {"cell": {"a": 5.559, "c": 7.959}, "sites": [["Sr", "4d", 0, 0.5, 0.25], ["Mg", "2a", 0, 0, 0], ["Mo", "2b", 0, 0, 0.5], ["O", "4e", 0, 0, 0.259], ["O", "8h", 0.2239, 0.2946, 0]], "relaxed_in": "r²SCAN", "starting_structure": "a measured one from the Crystallography Open Database"}, "ground_state": {"method": "r²SCAN", "program": "our DFT code", "energy_above_hull_meV_per_atom": 0, "magnetic_order": "none"}, "notes_on_the_results": {"notes": ["VASP then ran HSE06 on twelve of the defect's structures and on the perfect cell, with the atoms held. Those are the states that were stable in r²SCAN or might become so, and the hybrid hasn't tested any other charge. The valence-band top is the perfect cell's highest level, moved by r²SCAN's step from its k-point to the true top, and the gap of 3.5 eV is HSE06's by our DFT code.", "A hybrid can put a charge's structures and spins in another order than r²SCAN does, and tends to favour bonds between anions. So any other one that r²SCAN had relaxed was to be repeated too, if by r²SCAN's differences of energy it would come within 0.2 eV of being stable in HSE06, or within 0.8 eV where it has more such bonds than r²SCAN's choice. None came so near.", "The level (+3/+2) lies 1.17 eV above the valence-band top and 2.37 eV below the conduction-band bottom.", "At a charge of −6, its 6 nearest O (at first 1.91 Å away) move about 0.25 Å outwards. At a charge of −2, one O atom nearby moves 1.5 Å, and then has 2 O at 1.48 Å. At a charge of +2, one O atom nearby moves 1.5 Å, and then has 2 O at 1.47 Å, while one other O atom moves 1.5 Å, and 6 atoms have between them formed 4 O–O bonds of 1.47 Å. At a charge of +3, with one unpaired electron and 82% of the atoms' spin on four O, one O atom nearby moves 1.6 Å, and then has 2 O at 1.39 to 1.43 Å, while one other O atom moves 1.5 Å, and 6 atoms have between them formed 4 O–O bonds of 1.39 to 1.43 Å. At a charge of +4, one O atom nearby moves 1.5 Å, and then has 1 O at 1.35 Å, while 3 other O atoms move 1.4 to 1.5 Å, and 8 atoms have between them formed 4 O–O bonds of 1.35 to 1.51 Å.", "At a charge of −3, HSE06 leaves a force of 2.1 eV/Å, net of any in the perfect cell, on an atom of a localised state that misses being stable by 0.33 eV, so that state might gain up to some tenths of an eV by relaxing.", "At a charge of +4 at least one starting structure didn't settle, or rearranged the whole cell, and is left out. At a charge of −4 or above, the vacancy's holes can bond the anions around it in many ways. So further starting structures brought those anions together, or moved one towards the empty site. The most promising new structures, if any, were also relaxed in r²SCAN, and count where it finds them clearly lower. A still lower one isn't ruled out. At a charge of −6 the correction for the cell's size is 5.9 eV. It takes the charge as a point, and hasn't been tested here at so high a charge, so what rests on that state is less sure than usual.", "The study in r²SCAN has these doubts, which the hybrid hasn't tested. With the Fermi level at the conduction-band bottom, Mg on Mo's site and a distant vacancy of Mg together may cost less, so there this vacancy may turn into such a pair.", "In the study in r²SCAN, the last hole at a charge of +4 is bound hardly more deeply, if at all, than one that traps itself in the perfect crystal, which gains 0.55 eV with its self-interaction avoided. So it may belong or pass to the host, and that charge may not be stable. In such a compound of Mo, HSE06's gap may be too wide as well as too narrow, and the levels' depths err with it.", "Separate calculations, on this crystal or similar ones, suggest that, at a charge of −3, −4, −5 or −6, the vacancy may have a lower structure than this search found, in which an atom of another element has left its own site for the empty one. So the values that this is estimated to change most aren't given, and others may be off by some tenths of an eV. The other values and notes are for the structures that were found, which may persist behind a barrier that wasn't calculated.", "At one or more charges, the potentials at the distant atoms, on which the correction for the supercell's size is aligned, disagree among themselves. So that correction is unusually uncertain there, and the values that it's likeliest to spoil aren't given.", "The remaining notes are on the crystal's structure and ground state.", "The crystal's relaxation began in space group P-1 with 10 atoms in the primitive cell, and ended within 0.03 Å of the higher symmetry of space group I4/m."], "on_the_method": {"known_error": "This sort of defect wasn't checked systematically, but donors' levels deeper than 0.1 eV were 0.3 eV from measured ones on average, and anion vacancies' 0.5 eV."}}, "run_times": {"this_property": ["Our DFT code, r²SCAN single point (10 atoms, 4×4×4 k-mesh): 7 s on 4 vCPUs (AMD EPYC).", "Our DFT code, r²SCAN single point (10 atoms, 7×7×7 k-mesh): 10 s on 16 vCPUs (AMD EPYC).", "Our DFT code, HSE06 single point with band energies (10 atoms, 4×4×4 k-mesh, bands at 1 k-point): 35 s on 16 vCPUs (AMD EPYC).", "Our DFT code, r²SCAN single point with band energies (10 atoms, 210 k-points, bands at 4 k-points): 16 s on 4 vCPUs (AMD EPYC).", "Our DFT code, r²SCAN DFPT Γ-point phonons, permittivity and Born charges with their ground state (10 atoms, 5×5×5 k-mesh, further k-points of its own for the field's response): 34 s on 16 vCPUs (AMD EPYC).", "pydefect, finite-size charge corrections, 116 runs: 1 to 5 s each on 4 vCPUs, summing to 5.1 min.", "Its runs, timed or not, include those on the perfect crystal, and the semilocal search for the defect's structures."]}}